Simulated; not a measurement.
{"formula": "ScSeI", "space_group": "Pmmn", "property": "refractive index and optical absorption", "method": {"name": "r²SCAN+rVV10 by independent particles, moved to HSE06's gap, without excitons, local fields, phonons or spin–orbit coupling", "program": "dft", "known_error": "In our tests on 54 crystals with direct gaps over 1.2 eV, it missed the refractive index measured below the gap by 3% on average, while Abbe numbers were about a quarter too high, and absorption near the edge was often only half the measured."}, "notes": ["Local fields would lower the index and the absorption most for light polarised perpendicular to its layers. In our tests on four layered semiconductors, that index less the one within the layers was 0.2 to 0.6 too high, so a large birefringence may be half the real one, and a small one many times too small or of the wrong sign. If p, d or f levels of I form a band edge, spin–orbit coupling mixes them, which can brighten a weak or forbidden transition, though not one that parity forbids, and can shrink the spread between polarisations.", "The onsets share the error of HSE06's gap. In our tests on 150 semiconductors to which it gave 1 to 4 eV, HSE06 missed the measured gap by 0.3 eV on average, and was up to about 1 eV too narrow in ionic ones.", "The remaining notes are on the crystal's structure and ground state.", "The gap in r²SCAN+rVV10 is typically 20 to 30% too narrow, by our tests.", "With spin–orbit coupling a gap in r²SCAN+rVV10 is usually too narrow, so it needn't be nearer the real one than the gap without."], "caution": "Some of these results are doubtful; see the notes after them.", "structure": {"origin_choice": 2, "cell": {"a": 3.962, "b": 5.349, "c": 8.718}, "sites": [["Sc", "2a", 0.25, 0.25, 0.1176], ["Se", "2b", 0.25, 0.75, 0.0927], ["I", "2b", 0.25, 0.75, 0.6427]], "relaxed_in": "r²SCAN+rVV10", "starting_structure": "a calculated one, made by putting other elements into a structure from the Materials Project or the Crystallography Open Database and relaxing it with the learned potential PET-OMat"}, "values": {"refractive_index_at_long_wavelengths": 2.49, "electronic_permittivity": 6.19, "refractive_index_at_589_nm": 2.76, "refractive_index_at_589_nm_by_polarisation": {"along a": 2.83, "along b": 2.84, "along c": 2.59}, "birefringence_at_long_wavelengths": 0.153, "birefringence_at_589_nm": 0.255, "abbe_number": null, "onset_of_direct_absorption_at_1_per_μm_eV": 2.59, "onset_above_band_gap_eV": 0.33, "onset_of_direct_absorption_at_10_per_μm_eV": 2.98, "direct_absorption_at_589_nm_per_μm": 0, "efficiency_of_an_ideal_solar_cell_0.5_μm_thick_by_direct_absorption_percent": 9.4}, "ground_state": {"method": "r²SCAN+rVV10", "program": "dft", "energy_above_hull_meV_per_atom": 0, "magnetic_order": "none"}, "notes_on_the_results": {"notes": ["Every transition is moved up by 0.58 eV, which makes the least direct gap 2.34 eV, as in HSE06. The band gap in HSE06 is 2.27 eV, and without phonons nothing is absorbed between the two.", "The transition across r²SCAN+rVV10's least direct gap, at Γ, is forbidden or nearly so: its Kane energy 2|p|²/m is under 0.01 eV. The first transition at that point whose mean Kane energy is 1 eV or more lies 0.53 eV higher.", "Some polarisation reaches 1 per μm at 2.54 eV, and at 2.88 eV all of them do, a spread of 0.33 eV. By axis, it is first reached at 2.71 eV along a, 2.54 eV along b and 2.88 eV along c.", "Up to 9 eV, the mean ε₂, smoothed by 0.1 eV, has peaks of 12 at 3.5 eV and 4.6 at 8.1 eV.", "The mean index rises by 0.3474 from 656 to 486 nm, for an Abbe number of 5.1, which doesn't count, since the crystal absorbs at or near those wavelengths.", "Sunlight (AM1.5G) offers 9.5 mA/cm² above the band gap of 2.27 eV, of which a film 500 nm thick on a mirror, with no reflection at its front, absorbs 5.2 by direct transitions. With only the radiative loss of a perfect absorber with that gap, a film's efficiency would be 9.4%.", "Spin–orbit coupling, which is left out, narrows the least direct gap by 0.21 eV, and may move the onsets by as much."]}, "run_times": {"this_property": ["HSE06 single point with band energies (6 atoms, 64 k-points, bands at 2 k-points): 22 s on 16 vCPUs (Intel Xeon).", "r²SCAN+rVV10 single point with independent-particle optics (6 atoms, 108 k-points, 87 bands, k·p interpolation between the k-points): 70 s on 4 vCPUs (Intel Xeon).", "r²SCAN+rVV10 single point with independent-particle optics (6 atoms, 108 k-points, 1 k-point for the optics, 23 empty bands): 24 s on 4 vCPUs (Intel Xeon).", "Together these used 12 vCPU-minutes."]}}